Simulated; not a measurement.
{"formula": "K2NdPmTe4", "space_group": "P2/m", "property": "Bader charges", "method": {"name": "r²SCAN+rVV10, with Bader's analysis of the density", "program": "our DFT code", "known_error": "In our tests on ten compounds of lanthanides with 4f in the core, our DFT code's charge on the lanthanide was 0.03 to 0.08 e higher than VASP's, and no other element's differed by more."}, "notes": ["A Bader charge is not an oxidation state: in a salt it's usually smaller, and in an alloy it also counts how the atoms share the space.", "Our own script averages the atoms' charges, and gives any maximum of the density on a bond between two like atoms of a non-metal or metalloid to those atoms.", "The values leave out spin–orbit coupling.", "The remaining notes are on the crystal's structure and ground state.", "Nd and Pm are calculated as trivalent, with their 4f electrons held in the core, so those moments and levels are left out. Their PAW files are pslibrary's, regenerated with an added f projector that was set by agreement with VASP.", "The gap in r²SCAN+rVV10 is typically 20 to 30% too narrow, by our tests.", "With spin–orbit coupling a gap in r²SCAN+rVV10 is usually too narrow, so it needn't be nearer the real one than the gap without.", "The ground state's values with spin–orbit coupling are our DFT code's without it, plus the changes that VASP finds in r²SCAN, since our DFT code can't add it with our PAW files that hold 4f electrons in the core."], "caution": "The crystal's structure or ground state is in some doubt; see the notes after the results.", "values": {"mean_charges_e": {"K": 0.79, "Nd": 1.78, "Pm": 1.78, "Te": -1.29}, "mean_basin_volumes_Å3": {"K": 22.3, "Nd": 21.5, "Pm": 20.9, "Te": 51.6}}, "structure": {"cell": {"a": 7.914, "b": 4.569, "c": 8.529, "beta": 108.01}, "sites": [["K", "1a", 0, 0, 0], ["K", "1e", 0.5, 0.5, 0], ["Nd", "1f", 0, 0.5, 0.5], ["Pm", "1g", 0.5, 0, 0.5], ["Te", "2m", 0.2408, 0, 0.7182], ["Te", "2n", 0.2623, 0.5, 0.2826]], "relaxed_in": "r²SCAN+rVV10", "starting_structure": "a calculated one from the Alexandria database"}, "ground_state": {"method": "r²SCAN+rVV10", "program": "our DFT code", "energy_above_hull_meV_per_atom": 0, "magnetic_order_without_4f_moments": "none"}, "notes_on_the_results": {"notes": ["The remaining notes are on the crystal's structure and ground state.", "The ground state's band edges weren't searched for again with spin–orbit coupling, so its gap with that may be too wide."]}, "run_times": {"this_property": ["Our DFT code, r²SCAN+rVV10 single point with Bader charges (8 atoms, 140 k-points): 70 s on 4 vCPUs (Intel Xeon)."]}}